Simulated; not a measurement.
{"formula": "YMg2Ru", "space_group": "Cmcm", "property": "orbital make-up of the electronic states", "method": {"name": "r²SCAN, with Löwdin's projections of the states", "program": "our DFT code", "known_error": "In our tests on 61 crystals, our DFT code and VASP agreed within 0.05 eV on a centre and 1 point on a share nine times in ten, but another choice of orbitals often changes a share by 10 to 60% of itself, and typically moves a centre by 0.1 eV, or by 0.3 for an early metal's d and 0.7 for a metal's p."}, "notes": ["Our DFT code projects the states on free atoms' orbitals, made orthogonal by Löwdin's method, and our own script averages over energy, so counts and shares are approximate.", "A shell's centre is the mean energy of the middle 80% of its filled states, over all its element's atoms, and its marks are the means around their 10% and 90% points. Its count includes its share of the bonds, so a formally empty shell has one too.", "Energies are from the Fermi level, and states are counted down to −12 eV, or −17 for Y 4d. A shell may have gaps between its marks, so its centre is a mean and needn't be a level. Weight in a distant band can pull a mark far out, and the centre too.", "Densities of states are of both spins, and are converged to about 5%, except beside narrow peaks and in dips. Those at the Fermi level are averaged over about 0.1 eV, so beside a steep edge they take in its tail.", "The rest of the states lies in shells that aren't named, such as most elements' outer s, or in no orbital, as between the atoms. Most metals' empty p shells aren't projected on, so their neighbours' counts and shares take in part of that weight.", "The d shell of Y is wide enough to take in part of the neighbours' states, so its weight in the filled states and at the Fermi level can be too high."], "values": {"filled_shells": {"Y 4d": {"electrons_per_atom": 2.3, "centre_eV": -1.9, "lower_mark_eV": -3.5, "upper_mark_eV": -0.4}, "Ru 4d": {"electrons_per_atom": 8.0, "centre_eV": -1.64, "lower_mark_eV": -2.7, "upper_mark_eV": -0.7}}, "states_at_the_fermi_level_per_eV_per_atom": 0.59, "mean_states_per_eV_per_atom_in_ranges_from_the_fermi_level": {"−1.5 to 0 eV": 0.9, "−0.3 to 0 eV": 0.56, "0 to 0.3 eV": 0.57, "0 to 1.5 eV": 0.6}, "shares_at_the_fermi_level_percent": {"Y 4d": 32, "Ru 4d": 32, "the rest": 36}, "states_at_the_fermi_level_per_eV_per_atom_of_its_element": {"Y 4d": 0.77, "Ru 4d": 0.76}}, "structure": {"cell": {"a": 4.139, "b": 9.828, "c": 8.387}, "sites": [["Y", "4c", 0, 0.0592, 0.25], ["Mg", "8f", 0, 0.3437, 0.0579], ["Ru", "4c", 0, 0.7627, 0.25]], "relaxed_in": "r²SCAN", "starting_structure": "a calculated one from the Alexandria database"}, "ground_state": {"method": "r²SCAN", "program": "our DFT code", "energy_above_hull_meV_per_atom": 47, "magnetic_order": "none"}, "notes_on_the_results": {"notes": ["Within 1.5 eV of the Fermi level the density of states, per eV and atom and averaged over about 0.1 eV, is highest (1.59) at the lower end of that range. Within 1.5 eV of the Fermi level it is lowest (0.48) at −0.40 eV."]}, "run_times": {"this_property": ["Our DFT code, r²SCAN single point with density of states (8 atoms, 405 k-points, 2,312-point k-mesh for the density of states): 19 s on 16 vCPUs (AMD EPYC)."]}}